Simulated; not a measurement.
{"formula": "KTaO3", "space_group": "Pm-3m", "property": "the electronic and static permittivities, Born charges and optical vibrations at Γ", "method": {"name": "the dielectric response, starting from the crystal as relaxed in r²SCAN", "program": "our DFT code", "run_in": "r²SCAN", "as_run": ["Our DFT code calculated the response to a field and the vibrations at Γ by perturbation theory in r²SCAN, for the relaxed crystal."], "by_quantity": ["birefringence: r²SCAN, of the electrons alone, at long wavelengths; in size", "refractive index: r²SCAN, of the electrons alone, at long wavelengths"], "in_general": "Perturbation theory gives the electronic permittivity and, except in most magnets, the Born charges. Where it can't take the ground state's functional, another stands in. Harmonic vibrations give the ions' part. Against measurements, r²SCAN's electronic permittivity was typically 5% off (HSE06's 2%), at worst 31% high or 66% low, and the top frequency 3%. Across 120 crystals, r²SCAN's static permittivity was typically 4% off below 20, and 21% above. Our DFT code gives the electrons' response and force constants. A repeat uses VASP. Our own scripts take slopes where runs give only forces or Berry phases, impose symmetry and sum rules, find the modes, and apply Gonze and Lee's formulas."}, "notes": ["Our DFT code calculated the response to a field and the vibrations at Γ by perturbation theory in r²SCAN, for the relaxed crystal."], "caution": "Some of these results are doubtful; see the notes after them.", "values": {"electronic_permittivity": 4.91, "static_permittivity": null, "refractive_index": 2.216, "birefringence": 0, "lowest_optical_vibration_at_Γ_in_cm⁻¹": -20, "highest_vibration_at_Γ_without_the_longitudinal_shift_in_cm⁻¹": 531, "highest_vibration_at_Γ_with_the_longitudinal_shift_in_cm⁻¹": 798}, "structure": {"cell": {"a": 3.99}, "sites": [["K", "1a", 0, 0, 0], ["Ta", "1b", 0.5, 0.5, 0.5], ["O", "3c", 0, 0.5, 0.5]], "relaxed_in": "r²SCAN", "starting_structure": "a measured one from the Crystallography Open Database"}, "notes_on_the_results": {"notes": ["Electronic permittivity ε∞, with the ions held: 4.91. Well below the gap and above the vibrations, the mean gives a refractive index of 2.216.", "Born charges in e, as means over directions: K +1.13, Ta +8.55, O −3.23 (principal values −6.39, −1.65 and −1.65).", "The static permittivity is too unsure to count as a result. A polar vibration, at 20i cm⁻¹, is too near zero to tell whether the crystal would distort, since for such a vibration a real frequency under 50 cm⁻¹ can't be told from an imaginary one. From the electrons and the real vibrations alone, the static permittivity would be 12.5.", "Optical vibrations at Γ, without the longitudinal shift, in cm⁻¹: 20i* (×3), 191* (×3), 272 (×3), 531* (×3). Those marked * are infrared-active. The lowest one's kinetic energy is 70% O and 27% Ta, and the highest one's 100% O. With the field that a long polar wave brings, the highest frequency in any direction is 798 cm⁻¹, and that vibration's kinetic energy is 92% O."], "on_the_method": {"caveats": ["The static permittivity is too unsure to count as a result. A polar vibration, at 20i cm⁻¹, is too near zero to tell whether the crystal would distort, since for such a vibration a real frequency under 50 cm⁻¹ can't be told from an imaginary one."]}}, "run_times": {"this_calculation": ["Our DFT code, r²SCAN DFPT Γ-point phonons, permittivity and Born charges with their ground state (5 atoms, 128 k-points, 128-point k-mesh for the field's response in a reduced basis, 896-point k-mesh for the sum of the electric susceptibility): 2.0 min on 4 vCPUs (Intel Xeon).", "Our DFT code, r²SCAN DFPT Γ-point phonons with their ground state (5 atoms, 9×9×9 k-mesh): 89 s on 16 vCPUs (Intel Xeon).", "Together these used 32 vCPU-minutes."]}}